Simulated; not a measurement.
{"formula": "HoRuSi", "space_group": "Pnma", "property": "phonon-limited electrical resistivity", "method": {"name": "Harmonic phonons and their coupling to the electrons by linear response in r²SCAN, without spin–orbit coupling, and then the Boltzmann equation, whose result our own script scales to the converged plasma energy", "program": "our DFT code", "known_error": "In our tests it gave 0.35 to 1.6 times the measured resistivities of 37 compounds, and typically 0.85 times, but no crystal in those tests has 4f moments."}, "notes": ["The mesh of phonons stands for a supercell 11 Å wide. The electrons' smearing of 0.4 eV, with which the phonons were calculated, can hide a weak charge-density wave. For the sums over the Fermi surface, the phonons and their coupling were interpolated onto a much denser mesh.", "The resistivity that is given without an axis is the inverse of the conductivity's mean over directions, the mean free path is a mean too, and the plasma energy a root mean square.", "The mean free path isn't scaled to the converged plasma energy, and its convergence with the mesh for the Fermi surface wasn't checked. With an eighth of the points on the mesh for the Fermi surface, the resistivity comes out within 1%, and the wire's differs by under 1%. The full mesh's density of states is within 3% of the converged one. The phonons' own mesh wasn't refined. At q = (0, 0, 0.5), q = (0, 0.5, 0.5), q = (0.5, 0, 0.5) and q = (0.5, 0.5, 0.5) in the reciprocal axes of the cell that is given, where a distortion would double the primitive cell, the phonons are merely interpolated, so an instability there could be missed.", "The 4f moments of Ho, which would scatter the carriers too, are left out.", "In our tests on 20 superconductors, λ in r²SCAN was typically 1.5 times the value inferred from experiment.", "The remaining notes are on the crystal's structure and ground state.", "Ho is calculated as trivalent, with its 4f electrons held in the core, so their moment and levels are left out. Its PAW file is pslibrary's, regenerated with an added f projector that was set by agreement with VASP."], "caution": "Some of these results are doubtful; see the notes after them.", "values": {"resistivity_300K_microohm_cm": 71, "resistivity_by_axis_300K_microohm_cm": {"a": 150, "b": 46, "c": 71}, "resistivity_rise_300K_percent_per_K": 0.37, "resistivity_77K_microohm_cm": 11, "resistivity_of_8nm_wire_along_best_of_three_axes_300K_microohm_cm": 57, "current_weighted_mean_free_path_300K_nm": 2.7, "drude_lifetime_300K_fs": 7.7, "electronic_thermal_conductivity_by_wiedemann_franz_300K_W_per_m_K": 10, "plasma_energy_eV": 3.0, "plasma_energy_by_axis_eV": {"a": 2.1, "b": 3.7, "c": 3.0}, "root_mean_square_fermi_speed_1e6_m_per_s": 0.28, "states_of_both_spins_at_fermi_level_per_eV_per_atom": 0.77, "electron_phonon_coupling_lambda": 0.56, "transport_electron_phonon_coupling": 0.56, "phonon_energy_below_which_half_of_the_transport_coupling_lies_meV": 16, "phonon_energy_below_which_half_of_the_resistivity_at_77K_lies_meV": 13}, "structure": {"cell": {"a": 6.948, "b": 4.313, "c": 7.024}, "sites": [["Ho", "4c", 0.0151, 0.25, 0.1873], ["Ru", "4c", 0.3472, 0.25, 0.9334], ["Si", "4c", 0.1952, 0.25, 0.6063]], "relaxed_in": "r²SCAN", "starting_structure": "a calculated one from the Materials Project"}, "ground_state": {"method": "r²SCAN", "program": "our DFT code", "energy_above_hull_meV_per_atom": 0, "magnetic_order_without_4f_moments": "none"}, "notes_on_the_results": {"notes": ["In μΩ cm, the resistivity is 1207 times the transport coupling, λ_tr, over the square of the plasma energy in eV, times 0.95 for how fully 300 K excites the phonons, and times 1.00 for the rest: the current favours the states that scatter least, and the bands change within kT of the Fermi level. The rise with temperature and the value at 77 K are by Ziman's formula, which at 77 K lay 10 to 80% above the full Boltzmann equation in our tests.", "The mean free path is so short that a real crystal's resistivity would begin to saturate, below the value given. The wire is a square one along b, the best of three directions at right angles, whose walls scatter every electron diffusely. Wires in other directions may differ: in our two tests on cubic metals, they gave up to 7% more in NiAl, and about twice as much in ReO₃.", "The remaining notes are on the crystal's structure and ground state.", "An estimate puts this formula's other structure higher. It rests on a stored DFT result in VASP's r²SCAN, shifted by a fit to the scale of our DFT code's r²SCAN. Only the shift depends on a structure that a learned potential relaxed."]}, "run_times": {"this_property": ["Our DFT code, r²SCAN single point, 2 runs (12 atoms): 12 s (48 k-points) and 51 s (400 k-points) on 4 vCPUs (Intel Xeon).", "Our DFT code, r²SCAN relaxation (12 atoms, 180 k-points, 2 steps): 4 s on 16 vCPUs (AMD EPYC).", "Our DFT code, r²SCAN DFPT electron–phonon coupling with its ground state, Boltzmann resistivity and Eliashberg equations (12 atoms, 216 k-points, 8-point q-mesh, 4,096-point fine k- and q-mesh): 53 min on 60 vCPUs (Intel Xeon).", "Together these used 53 vCPU-hours."]}}